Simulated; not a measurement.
{"formula": "BaTe", "space_group": "Fm-3m", "property": "doping limits", "method": {"name": "r²SCAN+rVV10 supercells of the charged native defects, at one k-point, corrected for their size, and set against HSE06's band edges", "program": "VASP 6.6.1, with our DFT code for the band edges and the permittivity, and pydefect 0.10.1 for the correction", "known_error": "Where two crystals' limits differed by 0.75 eV or more, the one with the lower value had reached the higher measured carrier density in 26 of 26 p-type pairs, mostly against three oxides, and 36 of 47 n-type ones, and in wide gaps the limits can be too hopeful by 0.7 eV or more."}, "notes": ["A limit is the Fermi level at which the first of these native defects costs nothing, and says nothing of whether a dopant dissolves or is shallow.", "The remaining notes are on the crystal's structure and ground state.", "The gap in r²SCAN+rVV10 is typically 20 to 30% too narrow, by our tests.", "With spin–orbit coupling a gap in r²SCAN+rVV10 is usually too narrow, so it needn't be nearer the real one than the gap without."], "values": {"host_band_gap_eV": 2.3, "p_type_limit_above_valence_band_eV": -0.45, "n_type_limit_below_conduction_band_eV": -1.51, "growth_for_these_limits": "the best for each doping"}, "structure": {"cell": {"a": 7.016}, "sites": [["Ba", "4a", 0, 0, 0], ["Te", "4b", 0.5, 0.5, 0.5]], "relaxed_in": "r²SCAN+rVV10", "starting_structure": "a measured one from the Crystallography Open Database"}, "ground_state": {"method": "r²SCAN+rVV10", "program": "our DFT code", "energy_above_hull_meV_per_atom": 0, "magnetic_order": "none"}, "notes_on_the_results": {"notes": ["The limits are from vacancies of Ba and Te; interstitial Ba and Te; the antisites Te on Ba and Ba on Te. Net charges are in brackets, with any spin. With its electrons paired, each is taken at its usual charges, or, if it has none, at growing charges of both signs, up to one that is too great for it, and beyond 4 only as far as its ions' full charges lead. Unpaired electrons are tried where one of those states has a level for them. A listed state needn't be the defect's stable one anywhere in the gap, and at a high charge may include carriers that the host traps beside it. The supercell has 54 atoms, and its images lie 14.9 Å apart. There, at one mean-value k-point, away from Γ, VASP relaxed 37 defect structures with PBEsol, and then, with r²SCAN+rVV10, each defect's best at each charge that it held. A relaxation stops, often at its first step in the second functional, once it is predicted to gain under 4 meV more in the first or 8 meV in the second, and that gain is counted. One that runs out of steps may have up to 50 meV left. The size correction (after Kumagai and Oba) uses a static permittivity of 11.1.", "Aligned by the mean electrostatic potential, HSE06's valence-band top lies 0.26 eV below r²SCAN+rVV10's, and its conduction-band bottom 0.21 eV above r²SCAN+rVV10's, whose gap is 1.84 eV with the supercell's settings. These values leave out spin–orbit coupling, which narrows the ground state's gap by 0.26 eV. The chemical potentials are bounded by the crystal's competing phases, calculated in our DFT code with r²SCAN+rVV10 at 0 K. Any lower form of its own formula is ignored.", "p-type limit: −0.45 eV, counted from the valence-band top into the gap, and so inside the band. Only with the Fermi level there would the Te vacancy (2+) and Te on Ba (2+) cost nothing. This is in the growth that favours p-type doping most, with chemical potentials, counted from the elements at 0 K, of −3.80 eV for Ba and −0.43 eV for Te.", "In that growth, with the Fermi level at the valence-band top, the formation energies, in the order in which the donors would pin it, are 0.90 eV for the Te vacancy (2+), 0.90 eV for Te on Ba (2+), 4.25 eV for Ba on Te (4+), 2.66 eV for interstitial Ba (2+), 4.64 eV for Ba on Te (3+, spin 1/2), 1.60 eV for Te on Ba (+, spin 1/2), 2.05 eV for the Te vacancy (+, spin 1/2), 6.03 eV for Ba on Te (2+, spin 1), 4.73 eV for interstitial Ba (+, spin 1/2) and 7.82 eV for Ba on Te (+, spin 1/2). Around the Te vacancy (2+), its 6 nearest Ba (at first 3.51 Å away) move about 0.2 Å outwards.", "n-type limit: −1.51 eV, counted from the conduction-band bottom into the gap, and so inside the band. Only with the Fermi level there would the Ba vacancy (2−) and Ba on Te (4−) cost nothing. This is in the growth that favours n-type doping most, with chemical potentials, counted from the elements at 0 K, of −0.37 eV for Ba and −3.85 eV for Te.", "In that growth, with the Fermi level at the conduction-band bottom, the formation energies, in the order in which the acceptors would pin it, are 3.02 eV for the Ba vacancy (2−), 6.04 eV for Ba on Te (4−), 5.43 eV for Ba on Te (3−, spin 1/2), 4.59 eV for Ba on Te (2−, spin 1), 5.63 eV for interstitial Te (2−), 7.21 eV for Te on Ba (2−), 4.94 eV for the Ba vacancy (−, spin 1/2), 5.73 eV for interstitial Te (−, spin 1/2) and 8.14 eV for Te on Ba (−, spin 1/2). Where a defect costs more at a greater charge, by these energies it never takes that charge with the Fermi level in the gap. Around the Ba vacancy (2−), its 6 nearest Te (at first 3.51 Å away) move about 0.1 Å outwards.", "Te on Ba (4+) and Te on Ba (3+) are left out, since each doesn't hold that charge here, and takes electrons from the valence band or from distant atoms. The Te vacancy (2−), the Te vacancy (−), Te on Ba (4−), Te on Ba (3−) and Ba on Te (−) are left out, since each doesn't hold that charge here, and gives electrons to the conduction band or to distant atoms. Whether a defect holds a charge was tested only in PBEsol or r²SCAN, so a state that is left out might be held with the Fermi level between r²SCAN's band edge and HSE06's. Both limits lie beyond r²SCAN's own band edges, so such a state could pin the Fermi level sooner. A hole or an electron in a wide orbital that is made of a band's own states is taken to move with that band's edge from r²SCAN to HSE06. The formation energies above include that change, which is 0.21 eV for interstitial Ba (+, spin 1/2), 0.26 eV for the Ba vacancy (−, spin 1/2), 0.62 eV for Ba on Te (2−, spin 1), 0.41 eV for Ba on Te (4−) and 0.83 eV for Ba on Te (3−, spin 1/2). Far inside a band, a charge state that wasn't calculated can form first. So may one that the defect doesn't hold at the band's edge. Such a limit can therefore be too hopeful, by up to about 1 eV."]}, "run_times": {"this_property": ["Our DFT code, r²SCAN single point, 2 runs (2 atoms): 5 s (5×5×5 k-mesh) and 5 s (432 k-points) on 4 vCPUs (AMD EPYC).", "Our DFT code, r²SCAN single point with band energies, 4 runs (2 atoms): from 3 s (5×5×5 k-mesh, bands at 12 k-points) to 5 s (6×6×6 k-mesh, bands at 4 k-points) on 4 vCPUs, summing to 16 s.", "Our DFT code, HSE06 single point with band energies (2 atoms, 5×5×5 k-mesh, bands at 1 k-point): 9 s on 16 vCPUs (AMD EPYC).", "Our DFT code, r²SCAN DFPT Γ-point phonons, permittivity and Born charges with their ground state (2 atoms, 6×6×6 k-mesh, further k-points of its own for the field's response): 11 s on 4 vCPUs (Intel Xeon 6975P-C).", "pydefect, finite-size charge corrections, 59 runs: 2 to 6 s each on 4 vCPUs, summing to 3.1 min.", "Its runs, timed or not, include those on the perfect crystal, and any on an element, but not those behind its hull of competing phases."]}}